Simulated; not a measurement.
{"conductor": "Cu (fcc)", "grain_boundary": "asymmetric 48.9° boundary (1 -4 0)/(-10 -2 7) (Σ51)", "series": ["Asymmetric high-angle grain boundaries in Cu (fcc)", "The asymmetric 48.9° boundary (1 -4 0)/(-10 -2 7) (Σ51) in cubic conductors"], "method_of_the_energies": "Plane-wave PAW DFT in our DFT code, at 0 K, without vibrations or spin–orbit coupling. The periodic cell has 221 atoms, and two boundaries about 16 Å apart, which an inversion makes alike. r²SCAN relaxed its atoms (to 0.015 eV/Å, on a coarser mesh, and without the program's test for saddles) and its third vector. The energies are single points on a mesh of 116 k-points in the whole zone, in 2 layers along the normal, with a Gaussian smearing of 0.15 eV extrapolated to none, and with the search for lower electronic states on. Those in PBEsol and RPBE are on r²SCAN's structures, scaled evenly to each method's own bulk volume. The plane waves fade out smoothly around 450 eV in r²SCAN, 450 eV in PBEsol and 450 eV in RPBE. The boundary's energy is the excess over the perfect crystal, on the same k-points in the plane, so that much of their error cancels.", "method_of_the_resistance": "Landauer transmission at zero bias between two semi-infinite perfect crystals, from plane-wave PAW DFT in our DFT code, in r²SCAN, PBEsol and LAK (the meta-GGA of Lebeda, Aschebrock and Kümmel), all on one structure. The junction's potential comes from a slab of 321 atoms, with about 15 Å or more of each crystal, k-points that span 38 Å or more, a Gaussian smearing of 0.1 eV and no search for lower electronic states. Each crystal's potential comes from a bulk run of its own. The plane waves fade out smoothly around 450 eV in r²SCAN, 360 eV in PBEsol and 570 eV in LAK. The conductance per area, G, is averaged over the electrons' energies at 300 K, with the atoms at rest, and is summed over 74 inequivalent k-points in r²SCAN, on a fixed mesh of 12×12. With G₁ and G₂ the perfect crystals' ballistic conductances, the specific resistance is 1/G − (1/G₁ + 1/G₂)/2, a formula that takes the arriving electrons' directions to be randomised. 1 fΩ m² is 10⁻¹⁵ Ω m². The junction is one boundary of the periodic cell, cut midway to the next on each side, and not relaxed again. The program's second, refined self-consistent run was left out.", "structure_found_by": "Learned potentials only proposed the structures. 2 independent searches, and one more from their best, made 3,010 trials on the learned NEP89 and PET-MAD-XS, many with annealing, that varied the grains' slide and the boundary's number of atoms. The learned PET-MAD ranked the best. r²SCAN relaxed 5 candidates, and this is the lowest that ended soundly, as the relaxation's mesh ranked them. No larger repeat was tried, and the search kept the boundary to a layer about 10 Å thick.", "tests": "These tests began from our usual meshes, which have a single layer of k-points along the normal. We tested one randomly drawn high-angle boundary in each of nine conductors, in r²SCAN. Grains about 1.7 times as thick changed the energy by at most 3%. Outside MoSi2, they changed the resistance by 4% in Cu and by under 2% in the rest. In six, 18 Å of each crystal in place of 11, and a finer sum over k-points, each changed the resistance by under 1%. MoSi2's changed by 7% with a longer slab and by 2% with a finer sum. Searches twice as long, from other seeds, changed the energy by at most 1.9% for eight boundaries in elemental metals and eight in compounds, but two of their resistances by 5 and 9%. For one boundary each in CoAl, RhAl, IrAl, NiSi and NiSi2, 22 Å of each crystal in place of 15 changed the resistance by at most 0.4%, though a crystal's potential had strayed by up to 0.5 eV. On 15 ordered grain boundaries in 11 conductors, 25 Å of each crystal in the slab changed the resistance by at most 0.5%. As a second code, SIESTA with TBtrans repeated 21 of our smaller general boundaries and faults in PBEsol, on the same structures and by the same formula. Of those, 9 had guests, and all were drawn at random. Our DFT code's whole resistance differed from SIESTA's by a median 0.9%, and by at most 19%.", "lab_check": "This method missed its lab check. As a share of what measured polycrystals show for each boundary crossed, which is itself uncertain by up to twofold, the median resistance of three to five clean general boundaries was about 110% in Al, 30% in Cu and 30% in Ni. Against less certain measurements it was about 110% in Ag, 50% in Au and 90% in Mo. In Zn the search gave too few boundaries to compare. Earlier studies by this method missed too, as real boundaries in bulk metals resisted more than the calculated ones. These energies haven't been compared with measurements.", "geometry": {"chosen": "At random, from the boundaries with unlike planes on the two sides that fit a small periodic cell, are turned by over 15° and lie over 10° from a symmetric one, leaving out those near Σ3 to Σ11. It stands for a general boundary, but isn't a draw from a real film's.", "lower grain": {"plane": "(1 -4 0)", "along_x": "[4 1 -3]"}, "upper grain": {"plane": "(-10 -2 7)", "along_x": "[1 -5 0]"}, "disorientation_deg": 48.9, "that_smallest_equivalent_rotation's_axis_from_the_boundary's_normal_deg": 46, "sigma": 51, "largest_strain_of_either_grain_in_the_plane_percent": 0.0, "r²SCAN_lattice_constants_A": [3.576, 3.576, 3.576]}, "energy_J_m2": {"r²SCAN": 0.99, "PBEsol": 1.03, "RPBE": 0.8}, "resistance": {"r²SCAN": {"specific_resistance_fOhm_m2": 0.196, "conductance_per_fOhm_m2": 0.9372, "perfect_crystal's_ballistic_conductance_per_fOhm_m2": {"lower grain": 1.14, "upper grain": 1.16}, "percent_of_channels_reflected": {"lower grain": 17.6, "upper grain": 19.2}, "percent_that_must_reflect_for_want_of_a_channel_at_the_same_wavevector_of_this_cell": {"lower grain": 2.0, "upper grain": 4.0}, "change_in_the_resistance_on_every_other_k_point_percent": 2.3}, "PBEsol": {"specific_resistance_fOhm_m2": 0.195, "conductance_per_fOhm_m2": 0.9391, "perfect_crystal's_ballistic_conductance_per_fOhm_m2": {"lower grain": 1.14, "upper grain": 1.16}, "percent_of_channels_reflected": {"lower grain": 17.6, "upper grain": 19.1}, "percent_that_must_reflect_for_want_of_a_channel_at_the_same_wavevector_of_this_cell": {"lower grain": 2.0, "upper grain": 4.0}, "change_in_the_resistance_on_every_other_k_point_percent": 1.7}, "LAK": {"specific_resistance_fOhm_m2": 0.204, "conductance_per_fOhm_m2": 0.929, "perfect_crystal's_ballistic_conductance_per_fOhm_m2": {"lower grain": 1.13, "upper grain": 1.16}, "percent_of_channels_reflected": {"lower grain": 18.0, "upper grain": 19.8}, "percent_that_must_reflect_for_want_of_a_channel_at_the_same_wavevector_of_this_cell": {"lower grain": 2.0, "upper grain": 4.0}, "change_in_the_resistance_on_every_other_k_point_percent": 1.1}}, "its_range_across_methods_as_percent_of_their_mean": 4.2, "resistivity_that_one_such_boundary_across_a_line_every_10_nm_would_add_uOhm_cm": {"r²SCAN": 1.96, "PBEsol": 1.95, "LAK": 2.04}, "resistance_over_that_of_a_wall_that_scatters_every_electron_at_random": {"r²SCAN": 0.23, "PBEsol": 0.22, "LAK": 0.23}, "another_form_of_this_boundary": {"about": "In r²SCAN, the next form, as the relaxation's mesh ranked them.", "energy_J_m2": 1.02, "specific_resistance_fOhm_m2": 0.197}, "the_boundary": {"about": "In r²SCAN, against the perfect crystal with as many atoms. An atom is disturbed if its dozen or so nearest neighbours lie, as a root mean square, over 0.25 Å from their places on either side.", "repeat's_area_A2": 79.1, "excess_volume_A3_per_A2": 0.27, "disturbed_atoms_per_nm2": 44.3, "thickness_of_their_layer_A": 6.0, "change_in_pairs_within_3.05_A_per_nm2": {"Cu–Cu": -15.2}, "shortest_distances_A": {"Cu–Cu": {"here": 2.3, "in_the_bulk": 2.53}}, "roomiest_hole's_distance_to_its_atoms_A": {"here": 1.96, "in_the_bulk": 1.79}}, "structure": {"repeat_in_the_plane_A": [[9.1162, 0.0, 0.0], [2.805, 8.6739, 0.0]], "lower_crystal": {"fills_the_heights_below_A": -0.217, "vectors_A": [[-2.1037, 2.8913, 0.0], [-7.0125, -2.8913, 0.0], [2.4544, -0.4252, 0.4336]], "atoms_A": [["Cu", 8.064, 1.446, 0.0]]}, "atoms_between_A": [["Cu", 8.07, 1.437, -0.003], ["Cu", 5.961, 4.337, 0.0], ["Cu", 3.851, 7.237, 0.003], ["Cu", 1.409, 1.034, 0.422], ["Cu", 8.42, 3.899, 0.439], ["Cu", 6.305, 6.804, 0.441], ["Cu", 3.852, 0.608, 0.857], ["Cu", 1.765, 3.496, 0.869], ["Cu", 8.76, 6.361, 0.884], ["Cu", 4.204, 3.07, 1.284], ["Cu", 6.307, 0.165, 1.299], ["Cu", 2.103, 5.948, 1.312], ["Cu", 6.664, 2.624, 1.723], ["Cu", 4.55, 5.532, 1.733], ["Cu", 11.574, 8.425, 1.739], ["Cu", 9.142, 2.21, 2.162], ["Cu", 4.896, 8.023, 2.167], ["Cu", 7.003, 5.075, 2.17], ["Cu", 7.342, 7.576, 2.584], ["Cu", 2.461, 1.816, 2.613], ["Cu", 9.488, 4.654, 2.619], ["Cu", 4.893, 1.364, 3.024], ["Cu", 9.808, 7.142, 3.028], ["Cu", 2.82, 4.257, 3.085], ["Cu", 5.227, 3.784, 3.446], ["Cu", 7.368, 0.939, 3.449], ["Cu", 3.151, 6.735, 3.472], ["Cu", 5.587, 6.307, 3.872], ["Cu", 7.765, 3.329, 3.89], ["Cu", 0.708, 0.581, 3.926], ["Cu", 8.051, 5.855, 4.269], ["Cu", 3.128, 0.116, 4.349], ["Cu", 1.082, 2.971, 4.432], ["Cu", 8.36, 8.349, 4.735], ["Cu", 10.538, 5.455, 4.782], ["Cu", 3.483, 2.521, 4.838], ["Cu", 10.855, 7.99, 5.137], ["Cu", 5.99, 2.011, 5.213], ["Cu", 3.902, 5.088, 5.301], ["Cu", 6.345, 4.52, 5.426], ["Cu", 4.188, 7.592, 5.578], ["Cu", 8.492, 1.666, 5.786], ["Cu", 6.58, 7.003, 6.058], ["Cu", 8.741, 4.204, 6.067], ["Cu", 9.051, 6.709, 6.313], ["Cu", 1.73, 1.269, 6.393], ["Cu", 4.115, 0.677, 6.572], ["Cu", 2.133, 3.85, 6.6], ["Cu", 4.646, 3.281, 6.822], ["Cu", 2.447, 6.48, 6.847], ["Cu", 6.817, 0.267, 7.063], ["Cu", 7.009, 2.93, 7.259], ["Cu", 5.99, 5.253, 7.592], ["Cu", 4.628, 7.337, 7.914], ["Cu", 9.759, 5.293, 8.005], ["Cu", 9.459, 2.75, 8.026], ["Cu", 9.057, 0.267, 8.191], ["Cu", 3.735, 4.937, 8.334], ["Cu", 3.042, 2.347, 8.339], ["Cu", 7.785, 7.012, 8.374], ["Cu", 5.317, 1.501, 8.394], ["Cu", 7.712, 4.468, 9.028], ["Cu", 3.39, 0.056, 9.189], ["Cu", 2.276, 6.687, 9.219], ["Cu", 7.46, 1.941, 9.381], ["Cu", 1.872, 4.062, 9.614], ["Cu", 9.578, 8.275, 9.635], ["Cu", 5.808, 6.155, 9.762], ["Cu", 5.436, 3.628, 9.817], ["Cu", 1.455, 1.535, 9.918], ["Cu", 9.294, 5.836, 10.323], ["Cu", 4.077, 7.815, 10.358], ["Cu", 5.113, 1.209, 10.665], ["Cu", 8.983, 3.27, 10.735], ["Cu", 3.697, 5.321, 10.818], ["Cu", 7.539, 7.429, 10.949], ["Cu", 8.594, 0.712, 11.102], ["Cu", 3.336, 2.832, 11.149], ["Cu", 7.19, 4.925, 11.416], ["Cu", 11.062, 7.001, 11.602], ["Cu", 2.975, 0.398, 11.674], ["Cu", 6.866, 2.468, 11.8], ["Cu", 1.602, 4.543, 12.018], ["Cu", 5.44, 6.602, 12.153], ["Cu", 9.31, 8.644, 12.265], ["Cu", 1.241, 2.053, 12.398], ["Cu", 5.087, 4.103, 12.477], ["Cu", 8.933, 6.202, 12.739], ["Cu", 3.701, 8.263, 12.854], ["Cu", 4.738, 1.667, 13.011], ["Cu", 8.601, 3.735, 13.151], ["Cu", 3.359, 5.796, 13.295], ["Cu", 7.193, 7.875, 13.424], ["Cu", 8.251, 1.262, 13.551], ["Cu", 2.999, 3.325, 13.687], ["Cu", 6.828, 5.398, 13.861], ["Cu", 10.706, 7.47, 14.027], ["Cu", 2.637, 0.866, 14.145], ["Cu", 6.492, 2.936, 14.269], ["Cu", 10.361, 5.007, 14.45], ["Cu", 5.095, 7.077, 14.599], ["Cu", 6.151, 0.465, 14.725], ["Cu", 0.894, 2.538, 14.861], ["Cu", 4.743, 4.598, 15.001], ["Cu", 8.593, 6.675, 15.175], ["Cu", 0.533, 0.076, 15.306], ["Cu", 4.393, 2.137, 15.446], ["Cu", 8.245, 4.211, 15.591], ["Cu", 2.996, 6.279, 15.752], ["Cu", 6.848, 8.35, 15.884], ["Cu", 7.898, 1.746, 16.011], ["Cu", 2.649, 3.812, 16.163]], "upper_crystal": {"fills_the_heights_above_A": 16.244, "vectors_A": [[-2.805, -8.6739, 0.0], [9.1162, 0.0, 0.0], [3.8569, 2.0693, 0.1445]], "atoms_A": [["Cu", 6.497, 5.881, 16.317]]}}, "run_times": ["r²SCAN relaxation of the bulk, in our DFT code (1 atoms): 6 s on 16 vCPUs (AMD EPYC).", "search for the boundary's low forms, on the learned potentials NEP89, PET-MAD-XS and PET-MAD, 3 runs: 1,855 to 2,061 s each on 32 vCPUs (AMD EPYC, Intel Xeon).", "r²SCAN relaxation of a form of the boundary, in our DFT code, 5 runs (205 to 224 atoms): 31 to 46 s each on one H100.", "r²SCAN single points of the grains' perfect crystals, in our DFT code (1 atoms): 14 s on 16 vCPUs (AMD EPYC).", "r²SCAN single point of the bicrystal, in our DFT code, 2 runs (208 to 221 atoms): 108 to 200 s each on one H100.", "r²SCAN single points of the grains' perfect crystals, in our DFT code (1 atoms): 28 s on one H100.", "PBEsol relaxation of the bulk, in our DFT code (1 atoms): 6 s on 16 vCPUs (AMD EPYC).", "PBEsol single point of the bicrystal, in our DFT code (221 atoms): 89 s on one H100.", "PBEsol single points of the grains' perfect crystals, in our DFT code (1 atoms): 21 s on one H100.", "RPBE relaxation of the bulk, in our DFT code (1 atoms): 6 s on 16 vCPUs (AMD EPYC).", "RPBE single point of the bicrystal, in our DFT code (221 atoms): 106 s on one H100.", "RPBE single points of the grains' perfect crystals, in our DFT code (1 atoms): 14 s on one H100.", "r²SCAN transmission in our DFT code, 2 runs (313 to 321 atoms): 175 to 179 s each on one H100.", "PBEsol transmission in our DFT code (321 atoms): 147 s on one H100.", "LAK transmission in our DFT code (321 atoms): 245 s on one H100."]}